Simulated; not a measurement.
{"formula": "Ba2MgIr", "space_group": "R3m", "property": "one free layer's structure and bands, and the energy to peel it off the crystal", "method": {"name": "r²SCAN+rVV10", "program": "dft", "known_error": "In our tests its exfoliation energies lay within the wide scatter of measurements for three crystals and 35% under the one measurement for a fourth, and of gapless layers only graphene has been compared, whose work function it put 0.3 eV too low."}, "notes": ["The layer's values leave out spin–orbit coupling.", "The layer was relaxed with about 14 Å of vacuum between its images, keeping its symmetry, and wasn't tested for distortions or unstable vibrations. Its cell is converged to about 0.3% by its stress, with any steps made between relaxations in fixed cells.", "The space group and the ground state are the bulk crystal's, as are the sizes of the errors in the later notes, though their warnings about the method hold for the layer too."], "caution": "Some of these results are doubtful; see the notes after them.", "values": {"exfoliation_energy_meV_per_Å2": 25.4, "exfoliation_energy_meV_per_atom": 115, "layer_band_gap_eV": 0.0, "layer_states_at_fermi_level_per_eV_per_atom": 0.43, "layer_work_function_eV": 2.59, "layer_magnetic_order": "none", "layer_thickness_between_outermost_nuclei_Å": 4.16, "layer_strain_when_freed_percent": 0.4, "layer_spacing_in_the_crystal_Å": 8.34, "shortest_contact_between_layers_Å": 4.89}, "structure": {"free_layer": {"layer_group_in_its_standard_setting": "p-6m2", "cell": {"a": 4.594, "b": 4.594, "gamma": 120.0}, "columns": ["element", "x", "y", "height_Å"], "atoms": [["Ba", 0.0, 0.0, -2.081], ["Ba", 0.0, 0.0, 2.081], ["Mg", 0.3333, 0.6667, 0.0], ["Ir", 0.6667, 0.3333, 0.0]], "relaxed_in": "r²SCAN+rVV10"}, "bulk_crystal": {"cell": {"a": 4.577, "c": 25.023}, "sites": [["Ba", "3a", 0, 0, 0], ["Ba", "3a", 0, 0, 0.1687], ["Mg", "3a", 0, 0, 0.4177], ["Ir", "3a", 0, 0, 0.7513]], "relaxed_in": "r²SCAN+rVV10", "starting_structure": "a calculated one from the Alexandria database"}}, "ground_state": {"method": "r²SCAN+rVV10", "program": "dft", "energy_above_hull_meV_per_atom": 80, "magnetic_order": "ferromagnetic", "kind_of_order_is_decided_in_this_method": false}, "notes_on_the_results": {"notes": ["Those differ slightly, which adds to the error of any difference between the runs, and can by itself fail a check.", "The crystal's moments died in the free layer, and its values are without them. A run can lose moments even where they would lower its energy, so the layer may still be magnetic.", "The shortest contact between the crystal's layers is Ba–Ba, which may be partly a chemical bond, unlike those in the van der Waals crystals of our tests.", "The remaining notes are on the crystal's structure and ground state.", "The magnetic order is undecided, since a rougher run with opposed spins, which are slight within the atomic spheres, ended near or below parallel spins and wasn't followed up. DFT often gives a metal weak moments that the real one lacks, so this one's may not be real."]}, "run_times": {"this_property": ["r²SCAN+rVV10 single point, 2 runs (4 atoms, 1,152 k-points, spin-polarised): 43 to 65 s each on 16 vCPUs (AMD EPYC).", "r²SCAN+rVV10 single point, 5 runs (4 atoms, 144 k-points, cell with vacuum): from 22 s to 72 s (spin-polarised) on 4 vCPUs (AMD EPYC), summing to 5.0 min.", "r²SCAN+rVV10 relaxation in a fixed cell, 3 runs (4 atoms, 144 k-points, cell with vacuum): from 42 s (3 steps) to 62 s (4 steps) on 4 vCPUs (AMD EPYC), summing to 2.5 min.", "r²SCAN+rVV10 single point with band energies (4 atoms, 144 k-points, bands at 78 k-points, cell with vacuum): 36 s on 4 vCPUs (AMD EPYC).", "Together these used 61 vCPU-minutes."]}}